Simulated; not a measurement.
{"material": "amorphous Mg₀.₅Nd₀.₅O₀.₉₁N₀.₂₃ on GaSb", "family": "amorphous insulators on silicon, germanium and other cubic channels", "design": {"channel": "GaSb", "host": "Mg", "guest": "Nd", "share": 0.5, "nitrogen": 0.2}, "what": "one periodic stack of amorphous Mg₀.₅Nd₀.₅O₀.₉₁N₀.₂₃ and GaSb(001), with two interfaces", "formula": "Ga48Mg39Nd39N21O78Sb40", "method": "A stack is periodic, with two abrupt interfaces on GaSb(001), and has no native oxide, interlayer, hydrogen or fixed charge. Both of the channel's faces end in Ga. The insulator has just enough extra anions to take the electrons of the faces' cut bonds. The insulator was melted and quenched between the faces by the learned potential PET-MAD, with every mass set to 25 u, under restraints that keep the channel whole, its back bonds free of anions, the anions apart and the film unpolarised. Then r²SCAN relaxed it for up to about eight steps at one k-point, with the channel's inner planes held, and lined up the two sides by the potentials at their atoms. The insulator's edges are medians over 6 cells of the glass alone, which PET-MAD quenched and r²SCAN relaxed. They are from PBE0 with 1/ε∞ of exact exchange, in one snapshot of PET-MAD's zero-point and 300 K vibrations. The channel's edges are HSE06's at r²SCAN's lattice, with the valence edge raised as spin–orbit coupling raises r²SCAN's. The code is our DFT code, but for the channel's lattice and spin–orbit shift and the glass's ε∞, which are VASP's.", "check_against_measurements": {"summary": "This method failed its check, against internal photoemission from one group on 12 channels and photoemission from seven groups on silicon. Between channels, a change in the insulator's conduction edge over the channel's valence edge was 0.68 eV off (root mean square), where 0.5 was allowed and predicting no change gives 0.70. A change of insulator was 0.69 eV off for electrons, against 0.64, and 0.87 for holes, against 0.92. Without silica, both were about twice as far off as predicting no change. Against internal photoemission, the conduction edges of insulators other than silica lay 0.5 eV too low on silicon, on average, and 0.5 eV too high on germanium. Barriers for holes were 0.7 eV too high on average, and Al₂O₃'s and HfO₂'s on silicon 0.9 to 2.3 eV too high. Nine of the alloy channels weren't compared, SiGe among them. The channel's gap, which the barrier for electrons subtracts, is unchecked, as are the density, the permittivity and the bonds.", "properties": {}}, "known_limit": "Where our DFT code holds a lanthanide's 4f shell in the core, it uses pslibrary's PAW files with an added f projector. That projector was set by agreement with VASP, so a repeat in VASP isn't wholly independent.", "caveats": ["The potential feels no long-range field, and it sets where the ions near the interface end up, and so the interface's dipole. Melting eight pairs again in r²SCAN moved their mean barriers by up to 0.7 eV, and the standard errors leave that out.", "A stack has a gap if r²SCAN gives it over 0.3 eV at its one k-point. The others are averaged in, and the mean is unsound if they are the majority.", "The learned potential treated Nd as La. DFT has Nd with its 4f shell in the core, so the edges leave out any 4f levels.", "By our own rule, a cell is partly crystallised if its cations' strongest Bragg peak is over half a perfect crystal's. Glassy ones have 0.15 to 0.4 of it, and some lie between.", "The hybrid's gaps of these glasses can miss those of real films by about 2 eV either way. Silica's is 9.9 eV against a measured 8.9 (Afanas'ev and Stesmans, 2000)."], "this_stack": {"electron_barrier_ev": 1.78, "hole_barrier_ev": 1.168, "r2scan_gap_at_one_k_point_ev": 0.935}, "mean_of_all_stacks": {"electron_barrier_ev": 1.509, "hole_barrier_ev": 1.439, "percent_with_a_gap": 60.0}, "partly_crystallised": false, "strongest_bragg_peak_of_the_cations": 0.188, "mean_atom_of_the_channel_faces": {"bonds_to_insulator_anions": 1.812, "bonds_to_insulator_cations": 0.125, "bonds_along_the_face": 0.0, "share_with_under_four_bonds": 0.188}, "largest_force_left_ev_angstrom": 0.348, "quench_ps": 14.1, "structure_from_learned_potential": {"lattice_angstrom": [[12.272, 0.0, 0.0], [0.0, 12.272, 0.0], [0.0, 0.0, 36.336]], "sites_fractional": [["Ga", 0.9528, 0.9688, 0.434], ["Ga", 0.2757, 0.2862, 0.429], ["Ga", 0.04, 0.5411, 0.4189], ["Ga", 0.2286, 0.7376, 0.4205], ["Ga", 0.5348, 0.0519, 0.4114], ["Ga", 0.7048, 0.2381, 0.4275], ["Ga", 0.4527, 0.4944, 0.4194], ["Ga", 0.7919, 0.7888, 0.4164], ["Sb", 0.1217, 0.3701, 0.3814], ["Sb", 0.364, 0.137, 0.3811], ["Sb", 0.1128, 0.8873, 0.3855], ["Sb", 0.362, 0.6331, 0.3747], ["Sb", 0.609, 0.3783, 0.3822], ["Sb", 0.8613, 0.1239, 0.3873], ["Sb", 0.6197, 0.8718, 0.3822], ["Sb", 0.8731, 0.6235, 0.3803], ["Ga", 0.9924, 0.245, 0.3402], ["Ga", 0.2434, 0.9981, 0.3396], ["Ga", 0.0032, 0.7547, 0.3392], ["Ga", 0.2434, 0.4933, 0.337], ["Ga", 0.4989, 0.2501, 0.3373], ["Ga", 0.7514, 0.0018, 0.3389], ["Ga", 0.4963, 0.7476, 0.3358], ["Ga", 0.7432, 0.4935, 0.3388], ["Sb", 0.125, 0.125, 0.2955], ["Sb", 0.375, 0.375, 0.2955], ["Sb", 0.125, 0.625, 0.2955], ["Sb", 0.375, 0.875, 0.2955], ["Sb", 0.625, 0.125, 0.2955], ["Sb", 0.875, 0.375, 0.2955], ["Sb", 0.625, 0.625, 0.2955], ["Sb", 0.875, 0.875, 0.2955], ["Ga", 0.0, 0.0, 0.2533], ["Ga", 0.25, 0.25, 0.2533], ["Ga", 0.0, 0.5, 0.2533], ["Ga", 0.25, 0.75, 0.2533], ["Ga", 0.5, 0.0, 0.2533], ["Ga", 0.75, 0.25, 0.2533], ["Ga", 0.5, 0.5, 0.2533], ["Ga", 0.75, 0.75, 0.2533], ["Sb", 0.125, 0.375, 0.2111], ["Sb", 0.375, 0.125, 0.2111], ["Sb", 0.125, 0.875, 0.2111], ["Sb", 0.375, 0.625, 0.2111], ["Sb", 0.625, 0.375, 0.2111], ["Sb", 0.875, 0.125, 0.2111], ["Sb", 0.625, 0.875, 0.2111], ["Sb", 0.875, 0.625, 0.2111], ["Ga", 0.0, 0.25, 0.1689], ["Ga", 0.25, 0.0, 0.1689], ["Ga", 0.0, 0.75, 0.1689], ["Ga", 0.25, 0.5, 0.1689], ["Ga", 0.5, 0.25, 0.1689], ["Ga", 0.75, 0.0, 0.1689], ["Ga", 0.5, 0.75, 0.1689], ["Ga", 0.75, 0.5, 0.1689], ["Sb", 0.125, 0.125, 0.1267], ["Sb", 0.375, 0.375, 0.1267], ["Sb", 0.125, 0.625, 0.1267], ["Sb", 0.375, 0.875, 0.1267], ["Sb", 0.625, 0.125, 0.1267], ["Sb", 0.875, 0.375, 0.1267], ["Sb", 0.625, 0.625, 0.1267], ["Sb", 0.875, 0.875, 0.1267], ["Ga", 0.0061, 0.9981, 0.0828], ["Ga", 0.2541, 0.2452, 0.0845], ["Ga", 0.9995, 0.5058, 0.0832], ["Ga", 0.2497, 0.7514, 0.0815], ["Ga", 0.5012, 0.0019, 0.0839], ["Ga", 0.7529, 0.247, 0.0833], ["Ga", 0.5057, 0.4987, 0.083], ["Ga", 0.7558, 0.742, 0.0833], ["Sb", 0.1395, 0.3845, 0.0443], ["Sb", 0.3843, 0.1311, 0.0396], ["Sb", 0.1375, 0.8903, 0.0366], ["Sb", 0.4032, 0.6442, 0.0411], ["Sb", 0.6453, 0.3822, 0.0382], ["Sb", 0.8963, 0.1443, 0.0394], ["Sb", 0.6284, 0.8724, 0.042], ["Sb", 0.8846, 0.6318, 0.0356], ["Ga", 0.0055, 0.305, 0.9951], ["Ga", 0.3095, 0.9879, 0.989], ["Ga", 0.9856, 0.7949, 0.9942], ["Ga", 0.2855, 0.5007, 0.0062], ["Ga", 0.4925, 0.281, 0.9986], ["Ga", 0.797, 0.972, 0.0157], ["Ga", 0.5083, 0.7978, 0.9864], ["Ga", 0.8066, 0.4729, 0.99], ["O", 0.9794, 0.4512, 0.6229], ["Nd", 0.5057, 0.7277, 0.8781], ["Nd", 0.8783, 0.2381, 0.918], ["Mg", 0.079, 0.913, 0.7639], ["O", 0.2379, 0.5756, 0.6045], ["O", 0.1675, 0.7829, 0.7757], ["O", 0.5846, 0.0241, 0.6412], ["Nd", 0.315, 0.289, 0.7077], ["O", 0.4433, 0.9496, 0.7459], ["N", 0.1368, 0.2734, 0.8075], ["Nd", 0.865, 0.0522, 0.5723], ["Nd", 0.7477, 0.7517, 0.6223], ["N", 0.1935, 0.8362, 0.6262], ["Mg", 0.1935, 0.5058, 0.467], ["N", 0.0335, 0.8821, 0.7098], ["O", 0.9511, 0.4125, 0.7616], ["O", 0.0254, 0.0955, 0.6594], ["O", 0.5028, 0.2464, 0.9491], ["Nd", 0.3703, 0.0426, 0.8914], ["O", 0.0236, 0.479, 0.4686], ["Mg", 0.6471, 0.5369, 0.4966], ["Mg", 0.0117, 0.9182, 0.5178], ["O", 0.5612, 0.7131, 0.9474], ["O", 0.7174, 0.5764, 0.5924], ["O", 0.8383, 0.3099, 0.6847], ["O", 0.3244, 0.775, 0.4588], ["Nd", 0.3385, 0.7088, 0.6492], ["O", 0.9886, 0.0418, 0.4786], ["Mg", 0.2074, 0.317, 0.8589], ["O", 0.5833, 0.3357, 0.6176], ["Nd", 0.4715, 0.5222, 0.7996], ["O", 0.6028, 0.1342, 0.446], ["Nd", 0.6642, 0.2619, 0.7162], ["Mg", 0.757, 0.9167, 0.5006], ["O", 0.7815, 0.2878, 0.4685], ["Mg", 0.5273, 0.4072, 0.6615], ["Nd", 0.537, 0.5213, 0.9598], ["Mg", 0.2073, 0.5379, 0.855], ["Nd", 0.2476, 0.7536, 0.9438], ["Mg", 0.569, 0.6103, 0.5755], ["O", 0.518, 0.5059, 0.9002], ["Mg", 0.3177, 0.0498, 0.7373], ["Nd", 0.4586, 0.335, 0.8748], ["N", 0.3844, 0.8667, 0.9738], ["Mg", 0.9999, 0.3308, 0.8375], ["Nd", 0.3763, 0.7728, 0.7575], ["Nd", 0.4669, 0.1709, 0.6207], ["N", 0.5202, 0.5486, 0.4615], ["O", 0.8677, 0.8884, 0.5375], ["Nd", 0.6006, 0.9181, 0.7049], ["O", 0.0816, 0.0155, 0.5541], ["Nd", 0.5508, 0.0739, 0.5209], ["O", 0.8082, 0.5381, 0.4979], ["O", 0.8646, 0.8905, 0.9791], ["O", 0.2248, 0.5628, 0.9649], ["N", 0.3303, 0.4228, 0.4418], ["O", 0.5545, 0.7596, 0.5983], ["N", 0.8598, 0.8568, 0.4549], ["Mg", 0.619, 0.1955, 0.9165], ["Nd", 0.792, 0.51, 0.79], ["Mg", 0.5103, 0.8108, 0.5473], ["N", 0.6239, 0.4239, 0.8209], ["Nd", 0.7549, 0.811, 0.8294], ["O", 0.0978, 0.5986, 0.8201], ["O", 0.9135, 0.2089, 0.8578], ["O", 0.8185, 0.9382, 0.6226], ["O", 0.0662, 0.8362, 0.8553], ["Nd", 0.8615, 0.7629, 0.7271], ["N", 0.9186, 0.3971, 0.9666], ["O", 0.9657, 0.057, 0.9183], ["N", 0.1282, 0.6456, 0.4441], ["Nd", 0.0105, 0.9011, 0.6477], ["Mg", 0.024, 0.7478, 0.809], ["Nd", 0.7715, 0.3665, 0.6254], ["Nd", 0.2437, 0.8129, 0.8424], ["N", 0.7256, 0.8784, 0.751], ["Nd", 0.2729, 0.2499, 0.9535], ["O", 0.9487, 0.8959, 0.7934], ["O", 0.5861, 0.8836, 0.8576], ["O", 0.2895, 0.0088, 0.8353], ["Mg", 0.6487, 0.6013, 0.7073], ["Mg", 0.8695, 0.1571, 0.4869], ["Nd", 0.2482, 0.9123, 0.5707], ["O", 0.4866, 0.2186, 0.5573], ["N", 0.2494, 0.057, 0.9483], ["Mg", 0.6684, 0.4838, 0.8737], ["O", 0.7991, 0.1785, 0.616], ["O", 0.9722, 0.147, 0.7349], ["O", 0.2521, 0.0905, 0.689], ["N", 0.3284, 0.4288, 0.8353], ["O", 0.7968, 0.5838, 0.7294], ["Mg", 0.2214, 0.121, 0.8009], ["Mg", 0.84, 0.9674, 0.9303], ["O", 0.8837, 0.6665, 0.8087], ["O", 0.9714, 0.2716, 0.5075], ["N", 0.7431, 0.1074, 0.5228], ["O", 0.3375, 0.4427, 0.7513], ["N", 0.6626, 0.1738, 0.7733], ["Mg", 0.386, 0.5516, 0.7145], ["O", 0.4019, 0.7006, 0.8186], ["O", 0.7758, 0.0239, 0.831], ["Nd", 0.7682, 0.6979, 0.9216], ["Mg", 0.6638, 0.0177, 0.8715], ["Mg", 0.1347, 0.7451, 0.7196], ["Nd", 0.9706, 0.6686, 0.4932], ["Nd", 0.5054, 0.7375, 0.4673], ["O", 0.4065, 0.5088, 0.6634], ["O", 0.5724, 0.6647, 0.5242], ["Nd", 0.0107, 0.3898, 0.5601], ["N", 0.2862, 0.6842, 0.7099], ["O", 0.6572, 0.454, 0.6847], ["N", 0.3039, 0.2354, 0.8937], ["Mg", 0.7263, 0.289, 0.5238], ["O", 0.1358, 0.2586, 0.5676], ["O", 0.5115, 0.6215, 0.7398], ["O", 0.3471, 0.7563, 0.5428], ["O", 0.0469, 0.7547, 0.9495], ["Mg", 0.3346, 0.4534, 0.6188], ["O", 0.9404, 0.6221, 0.8976], ["Mg", 0.9943, 0.7739, 0.8974], ["Nd", 0.1275, 0.1629, 0.5122], ["O", 0.4652, 0.959, 0.5667], ["O", 0.2666, 0.553, 0.5117], ["O", 0.735, 0.0863, 0.9186], ["Mg", 0.5089, 0.9059, 0.6164], ["Nd", 0.817, 0.0409, 0.764], ["O", 0.7037, 0.3219, 0.8958], ["Nd", 0.0631, 0.5271, 0.9316], ["O", 0.6856, 0.7498, 0.6818], ["Mg", 0.5366, 0.3665, 0.5692], ["N", 0.8456, 0.8571, 0.8887], ["Nd", 0.1641, 0.1885, 0.6259], ["Mg", 0.8104, 0.5345, 0.5524], ["Mg", 0.0896, 0.0765, 0.9479], ["Nd", 0.9391, 0.4645, 0.7008], ["O", 0.0376, 0.6181, 0.7236], ["O", 0.5946, 0.888, 0.5021], ["O", 0.4962, 0.2633, 0.6857], ["O", 0.0947, 0.4254, 0.8766], ["O", 0.8232, 0.3733, 0.5591], ["Mg", 0.2985, 0.3278, 0.791], ["O", 0.7198, 0.532, 0.9535], ["O", 0.3434, 0.8416, 0.8939], ["O", 0.3124, 0.3015, 0.635], ["Mg", 0.2421, 0.7216, 0.5011], ["N", 0.6857, 0.6553, 0.8676], ["Nd", 0.1391, 0.5147, 0.7633], ["O", 0.4399, 0.4982, 0.5742], ["Mg", 0.322, 0.6033, 0.5593], ["O", 0.2599, 0.2267, 0.4751], ["O", 0.0737, 0.2329, 0.9562], ["N", 0.5493, 0.1478, 0.8632], ["O", 0.1736, 0.033, 0.7592], ["O", 0.8762, 0.4316, 0.8385], ["Mg", 0.9017, 0.1651, 0.6864], ["O", 0.6064, 0.3989, 0.5224], ["O", 0.1039, 0.789, 0.5158], ["Nd", 0.7227, 0.2536, 0.8328], ["Mg", 0.0939, 0.0605, 0.7114], ["Mg", 0.8903, 0.4015, 0.4798], ["O", 0.9689, 0.5844, 0.5531], ["O", 0.4201, 0.876, 0.6605], ["Mg", 0.9615, 0.5624, 0.8485], ["Nd", 0.417, 0.4242, 0.4995], ["O", 0.754, 0.0884, 0.6972], ["O", 0.2937, 0.0624, 0.6117], ["N", 0.3581, 0.1869, 0.7676], ["Mg", 0.0453, 0.2732, 0.7577], ["O", 0.2, 0.6535, 0.8921], ["Nd", 0.5036, 0.0879, 0.7965], ["Nd", 0.0518, 0.6249, 0.6107], ["O", 0.9272, 0.7228, 0.6433], ["Mg", 0.2871, 0.9643, 0.6556], ["Mg", 0.7354, 0.0606, 0.6446], ["O", 0.388, 0.3978, 0.9861], ["Nd", 0.9522, 0.0039, 0.8536], ["O", 0.1297, 0.36, 0.7184]]}, "structure_after_r2scan": {"lattice_angstrom": [[12.272, 0.0, 0.0], [0.0, 12.272, 0.0], [0.0, 0.0, 36.336]], "sites_fractional": [["Ga", 0.9498, 0.9626, 0.4362], ["Ga", 0.2794, 0.2805, 0.4329], ["Ga", 0.0415, 0.5334, 0.4202], ["Ga", 0.2294, 0.7292, 0.4238], ["Ga", 0.5328, 0.0438, 0.412], ["Ga", 0.7032, 0.2277, 0.4293], ["Ga", 0.4558, 0.4849, 0.4205], ["Ga", 0.7943, 0.7817, 0.4181], ["Sb", 0.1278, 0.3673, 0.3826], ["Sb", 0.3659, 0.1365, 0.3821], ["Sb", 0.115, 0.883, 0.3885], ["Sb", 0.361, 0.6263, 0.3764], ["Sb", 0.6095, 0.3717, 0.3835], ["Sb", 0.8627, 0.12, 0.3886], ["Sb", 0.621, 0.8671, 0.3825], ["Sb", 0.8769, 0.6192, 0.381], ["Ga", 0.9945, 0.2458, 0.3411], ["Ga", 0.2431, 0.9972, 0.3407], ["Ga", 0.0048, 0.7554, 0.3401], ["Ga", 0.2422, 0.4921, 0.337], ["Ga", 0.4991, 0.2486, 0.3375], ["Ga", 0.7524, 0.0025, 0.3393], ["Ga", 0.4936, 0.7448, 0.3369], ["Ga", 0.7422, 0.4924, 0.3396], ["Sb", 0.125, 0.125, 0.2955], ["Sb", 0.375, 0.375, 0.2955], ["Sb", 0.125, 0.625, 0.2955], ["Sb", 0.375, 0.875, 0.2955], ["Sb", 0.625, 0.125, 0.2955], ["Sb", 0.875, 0.375, 0.2955], ["Sb", 0.625, 0.625, 0.2955], ["Sb", 0.875, 0.875, 0.2955], ["Ga", 0.0, 0.0, 0.2533], ["Ga", 0.25, 0.25, 0.2533], ["Ga", 0.0, 0.5, 0.2533], ["Ga", 0.25, 0.75, 0.2533], ["Ga", 0.5, 0.0, 0.2533], ["Ga", 0.75, 0.25, 0.2533], ["Ga", 0.5, 0.5, 0.2533], ["Ga", 0.75, 0.75, 0.2533], ["Sb", 0.125, 0.375, 0.2111], ["Sb", 0.375, 0.125, 0.2111], ["Sb", 0.125, 0.875, 0.2111], ["Sb", 0.375, 0.625, 0.2111], ["Sb", 0.625, 0.375, 0.2111], ["Sb", 0.875, 0.125, 0.2111], ["Sb", 0.625, 0.875, 0.2111], ["Sb", 0.875, 0.625, 0.2111], ["Ga", 0.0, 0.25, 0.1689], ["Ga", 0.25, 0.0, 0.1689], ["Ga", 0.0, 0.75, 0.1689], ["Ga", 0.25, 0.5, 0.1689], ["Ga", 0.5, 0.25, 0.1689], ["Ga", 0.75, 0.0, 0.1689], ["Ga", 0.5, 0.75, 0.1689], ["Ga", 0.75, 0.5, 0.1689], ["Sb", 0.125, 0.125, 0.1267], ["Sb", 0.375, 0.375, 0.1267], ["Sb", 0.125, 0.625, 0.1267], ["Sb", 0.375, 0.875, 0.1267], ["Sb", 0.625, 0.125, 0.1267], ["Sb", 0.875, 0.375, 0.1267], ["Sb", 0.625, 0.625, 0.1267], ["Sb", 0.875, 0.875, 0.1267], ["Ga", 0.0043, 0.0004, 0.0831], ["Ga", 0.2523, 0.2461, 0.0838], ["Ga", 0.9988, 0.5075, 0.0825], ["Ga", 0.2482, 0.753, 0.0819], ["Ga", 0.5024, 0.0004, 0.0831], ["Ga", 0.7515, 0.2483, 0.0829], ["Ga", 0.5076, 0.4966, 0.083], ["Ga", 0.7553, 0.7417, 0.0818], ["Sb", 0.1332, 0.3826, 0.043], ["Sb", 0.3804, 0.1275, 0.0398], ["Sb", 0.1361, 0.8926, 0.0384], ["Sb", 0.3964, 0.6377, 0.0427], ["Sb", 0.6442, 0.3819, 0.037], ["Sb", 0.8945, 0.1447, 0.0394], ["Sb", 0.625, 0.8684, 0.0394], ["Sb", 0.8844, 0.631, 0.0339], ["Ga", 0.9995, 0.3016, 0.9926], ["Ga", 0.2952, 0.9852, 0.9898], ["Ga", 0.9909, 0.7967, 0.9937], ["Ga", 0.2819, 0.4963, 0.005], ["Ga", 0.4878, 0.2779, 0.9994], ["Ga", 0.7973, 0.9711, 0.0155], ["Ga", 0.4861, 0.7821, 0.989], ["Ga", 0.8008, 0.4753, 0.9871], ["O", 0.9522, 0.4265, 0.6253], ["Nd", 0.4956, 0.7237, 0.8759], ["Nd", 0.8651, 0.2391, 0.9112], ["Mg", 0.0673, 0.9072, 0.7657], ["O", 0.222, 0.5575, 0.6104], ["O", 0.1615, 0.7801, 0.7789], ["O", 0.5665, 0.014, 0.6421], ["Nd", 0.3079, 0.2704, 0.7087], ["O", 0.4326, 0.9307, 0.7468], ["N", 0.1278, 0.2638, 0.807], ["Nd", 0.866, 0.0292, 0.5764], ["Nd", 0.7349, 0.7345, 0.6265], ["N", 0.1794, 0.8264, 0.63], ["Mg", 0.1955, 0.4916, 0.4695], ["N", 0.0166, 0.8587, 0.7135], ["O", 0.9446, 0.3787, 0.7684], ["O", 0.0206, 0.0698, 0.6575], ["O", 0.4926, 0.2357, 0.9503], ["Nd", 0.3624, 0.0425, 0.8892], ["O", 0.0213, 0.467, 0.469], ["Mg", 0.6559, 0.5291, 0.4953], ["Mg", 0.0046, 0.9026, 0.5185], ["O", 0.5184, 0.7028, 0.9458], ["O", 0.7121, 0.5707, 0.5927], ["O", 0.822, 0.2893, 0.6893], ["O", 0.3282, 0.7643, 0.4624], ["Nd", 0.313, 0.6938, 0.6529], ["O", 0.9823, 0.0333, 0.4813], ["Mg", 0.1891, 0.3159, 0.8587], ["O", 0.5777, 0.3242, 0.6192], ["Nd", 0.4581, 0.5113, 0.7995], ["O", 0.6047, 0.1205, 0.4468], ["Nd", 0.6526, 0.2344, 0.7163], ["Mg", 0.7548, 0.904, 0.5039], ["O", 0.7736, 0.275, 0.472], ["Mg", 0.5268, 0.3997, 0.6631], ["Nd", 0.5275, 0.5194, 0.958], ["Mg", 0.2119, 0.5382, 0.8539], ["Nd", 0.2511, 0.747, 0.941], ["Mg", 0.5606, 0.5965, 0.5772], ["O", 0.5076, 0.4937, 0.8995], ["Mg", 0.3069, 0.0337, 0.7383], ["Nd", 0.4457, 0.328, 0.8727], ["N", 0.3602, 0.8536, 0.9816], ["Mg", 0.9696, 0.3169, 0.8221], ["Nd", 0.3634, 0.7561, 0.7583], ["Nd", 0.4594, 0.162, 0.6238], ["N", 0.5385, 0.5537, 0.4572], ["O", 0.8644, 0.8723, 0.5406], ["Nd", 0.5951, 0.9008, 0.7086], ["O", 0.0741, 0.0013, 0.5555], ["Nd", 0.5493, 0.054, 0.5258], ["O", 0.8121, 0.5261, 0.501], ["O", 0.8749, 0.8965, 0.98], ["O", 0.2256, 0.5608, 0.9633], ["N", 0.3391, 0.4137, 0.4479], ["O", 0.5523, 0.7472, 0.5987], ["N", 0.8576, 0.8502, 0.4572], ["Mg", 0.6086, 0.1899, 0.9165], ["Nd", 0.7676, 0.5269, 0.8037], ["Mg", 0.4948, 0.792, 0.5485], ["N", 0.6063, 0.4127, 0.8221], ["Nd", 0.7416, 0.8181, 0.8243], ["O", 0.0891, 0.5826, 0.8188], ["O", 0.8908, 0.2019, 0.8508], ["O", 0.805, 0.9169, 0.6238], ["O", 0.0612, 0.8335, 0.8548], ["Nd", 0.8478, 0.744, 0.7356], ["N", 0.9125, 0.3953, 0.9641], ["O", 0.9587, 0.0652, 0.9162], ["N", 0.1298, 0.6343, 0.4467], ["Nd", 0.9986, 0.8732, 0.6515], ["Mg", 0.0215, 0.7341, 0.8108], ["Nd", 0.7653, 0.347, 0.6296], ["Nd", 0.2403, 0.8117, 0.8433], ["N", 0.7116, 0.8655, 0.7572], ["Nd", 0.2767, 0.2452, 0.9517], ["O", 0.9361, 0.9105, 0.7951], ["O", 0.5814, 0.8734, 0.858], ["O", 0.2851, 0.002, 0.8344], ["Mg", 0.6353, 0.5883, 0.7109], ["Mg", 0.8596, 0.1437, 0.491], ["Nd", 0.2339, 0.8969, 0.5741], ["O", 0.495, 0.1983, 0.5613], ["N", 0.2473, 0.0542, 0.9474], ["Mg", 0.6534, 0.4679, 0.8754], ["O", 0.8072, 0.1577, 0.6251], ["O", 0.9566, 0.1264, 0.7314], ["O", 0.2458, 0.0761, 0.6895], ["N", 0.3207, 0.4202, 0.8341], ["O", 0.7709, 0.5662, 0.7397], ["Mg", 0.2119, 0.1114, 0.8014], ["Mg", 0.8378, 0.9676, 0.9303], ["O", 0.8706, 0.6895, 0.7984], ["O", 0.9624, 0.2604, 0.5103], ["N", 0.7408, 0.0891, 0.5282], ["O", 0.3282, 0.4252, 0.7512], ["N", 0.6491, 0.1575, 0.7735], ["Mg", 0.3728, 0.5365, 0.7155], ["O", 0.3926, 0.6917, 0.8194], ["O", 0.7604, 0.0144, 0.8305], ["Nd", 0.7684, 0.6852, 0.9111], ["Mg", 0.6548, 0.0097, 0.8721], ["Mg", 0.1157, 0.7233, 0.7244], ["Nd", 0.9792, 0.6451, 0.4969], ["Nd", 0.5102, 0.7377, 0.4649], ["O", 0.4017, 0.498, 0.6647], ["O", 0.5402, 0.642, 0.5242], ["Nd", 0.9932, 0.3631, 0.5651], ["N", 0.2662, 0.6637, 0.7131], ["O", 0.662, 0.4483, 0.6838], ["N", 0.2926, 0.2301, 0.8917], ["Mg", 0.713, 0.2743, 0.5273], ["O", 0.1233, 0.2376, 0.5707], ["O", 0.4945, 0.6107, 0.7413], ["O", 0.3294, 0.7449, 0.5508], ["O", 0.0573, 0.7565, 0.9496], ["Mg", 0.3241, 0.4366, 0.6224], ["O", 0.9432, 0.6196, 0.8988], ["Mg", 0.9939, 0.7746, 0.8984], ["Nd", 0.1135, 0.1515, 0.5138], ["O", 0.4576, 0.9414, 0.5662], ["O", 0.2572, 0.5509, 0.5149], ["O", 0.7296, 0.0848, 0.9177], ["Mg", 0.4964, 0.8908, 0.6173], ["Nd", 0.8056, 0.0307, 0.7635], ["O", 0.6937, 0.3141, 0.896], ["Nd", 0.0582, 0.5206, 0.9359], ["O", 0.6787, 0.7357, 0.6866], ["Mg", 0.5271, 0.3516, 0.5706], ["N", 0.8416, 0.8538, 0.8892], ["Nd", 0.1625, 0.1615, 0.6263], ["Mg", 0.8069, 0.5151, 0.5557], ["Mg", 0.0887, 0.0855, 0.9427], ["Nd", 0.8938, 0.4481, 0.7132], ["O", 0.0182, 0.5932, 0.7271], ["O", 0.5929, 0.8679, 0.5035], ["O", 0.4887, 0.2542, 0.6861], ["O", 0.1, 0.4389, 0.8819], ["O", 0.8077, 0.3529, 0.5634], ["Mg", 0.2924, 0.3132, 0.7913], ["O", 0.7112, 0.5386, 0.9525], ["O", 0.3493, 0.8445, 0.8938], ["O", 0.301, 0.2836, 0.6382], ["Mg", 0.2411, 0.7138, 0.5045], ["N", 0.683, 0.6378, 0.8583], ["Nd", 0.1288, 0.4855, 0.7623], ["O", 0.4264, 0.4845, 0.5761], ["Mg", 0.3008, 0.5914, 0.565], ["O", 0.2329, 0.2046, 0.4723], ["O", 0.0813, 0.2395, 0.9556], ["N", 0.5379, 0.1395, 0.8628], ["O", 0.1591, 0.0292, 0.7587], ["O", 0.8716, 0.4308, 0.8423], ["Mg", 0.8891, 0.1465, 0.6808], ["O", 0.6009, 0.3969, 0.5249], ["O", 0.0995, 0.776, 0.5181], ["Nd", 0.6993, 0.2393, 0.831], ["Mg", 0.0815, 0.0434, 0.7097], ["Mg", 0.8895, 0.3862, 0.4816], ["O", 0.9731, 0.5543, 0.5559], ["O", 0.41, 0.8516, 0.6618], ["Mg", 0.983, 0.5327, 0.8556], ["Nd", 0.4308, 0.4695, 0.5036], ["O", 0.7315, 0.0609, 0.699], ["O", 0.2958, 0.0431, 0.6129], ["N", 0.3509, 0.1715, 0.7678], ["Mg", 0.0422, 0.2443, 0.7547], ["O", 0.2154, 0.6631, 0.8864], ["Nd", 0.4914, 0.0723, 0.7961], ["Nd", 0.0325, 0.5902, 0.6155], ["O", 0.9157, 0.7029, 0.6424], ["Mg", 0.2823, 0.948, 0.6573], ["Mg", 0.72, 0.0386, 0.6454], ["O", 0.3861, 0.3953, 0.9857], ["Nd", 0.9363, 0.9971, 0.8533], ["O", 0.1277, 0.3357, 0.7202]]}, "definitions": "The barrier for holes is the channel's valence edge less the insulator's, and that for electrons is the insulator's conduction edge less the channel's. By our own rule, the glass's valence edge passes over one filled level for every 20 anions, which in oxides usually puts it 0.2 to 0.7 eV under the highest, and with nitrogen can put it further. Its conduction edge passes over up to as many empty levels that are spread over fewer than ten atoms.", "run_times": ["r²SCAN and HSE06 on the channel's crystal in our DFT code (8 atoms): 64 s on 16 vCPUs (AMD EPYC).", "melt, quench and vibrations of the glass with PET-MAD, 6 runs (111 atoms): 1,107 to 4,014 s each on 4 vCPUs (AMD EPYC, Intel Xeon).", "r²SCAN relaxation of the glass in our DFT code, 6 runs (111 atoms): 157 to 807 s each on 16 vCPUs (AMD EPYC, Intel Xeon).", "levels of the glass in our DFT code, once with HSE06 and twice with dielectric-dependent PBE0, 6 runs (111 atoms): 294 to 798 s each on 16 vCPUs (AMD EPYC, Intel Xeon).", "melt and quench of the insulator on the channel with PET-MAD, 10 runs (265 atoms): 499 to 1,721 s each on 16 vCPUs (AMD EPYC, Intel Xeon).", "r²SCAN relaxation of the stack in our DFT code, 10 runs (265 atoms): 516 to 1,469 s each on 16 vCPUs (AMD EPYC, Intel Xeon)."]}